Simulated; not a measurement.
{"formula": "Nb4GaC2", "space_group": "Cmcm", "property": "plasma frequency and Fermi velocity", "method": {"name": "r²SCAN", "program": "The DFT code and BoltzTraP2 26.3.1", "known_error": "In our tests on 28 metals, its plasma frequencies missed the measured ones by 13% in the median and were mostly too high, most of all in the magnets Fe and FeSn, at 1.7 and 2.6 times the measured."}, "notes": ["BoltzTraP2 interpolated the bands from 207 irreducible k-points. The sums over the Fermi surface are at 300 K, without spin–orbit coupling. The plasma frequency is Drude's, unscreened. All electrons are taken to have one mean free path λ, which isn't calculated. Correlations that make electrons heavier are left out."], "structure": {"cell": {"a": 3.301, "b": 10.566, "c": 11.196}, "sites": [["Nb", "4a", 0, 0, 0], ["Nb", "4c", 0, 0.4182, 0.25], ["Nb", "8f", 0, 0.2628, 0.6077], ["Ga", "4c", 0, 0.1067, 0.25], ["C", "8f", 0, 0.3638, 0.0615]], "relaxed_in": "r²SCAN", "starting_structure": "a calculated one from the Alexandria database"}, "values": {"plasma_frequency_eV": 3.2, "rms_fermi_velocity_1e5_m_per_s": 3.61, "resistivity_times_mean_free_path_1e-16_ohm_m2": 19.2, "lowest_plasma_frequency_eV": 2.48, "highest_plasma_frequency_eV": 3.79, "resistivity_times_mean_free_path_along_best_axis_1e-16_ohm_m2": 13.8, "resistivity_times_mean_free_path_along_worst_axis_1e-16_ohm_m2": 29.2}, "ground_state": {"method": "r²SCAN", "program": "dft", "energy_above_hull_meV_per_atom": 26, "magnetic_order": "none"}, "notes_on_the_results": {"notes": ["The plasma frequency is 3.79 eV along a, 3.21 along c and 2.48 along b, with a root mean square of 3.20.", "The resistivity times λ is 13.8 × 10⁻¹⁶ Ω m² along a, 20.2 along c and 29.2 along b, with a harmonic mean of 19.2."]}, "run_times": {"this_property": ["r²SCAN single point with band energies, 3 runs (14 atoms, 240 k-points): from 6 s (bands at 96 k-points) to 14 s (bands at 320 k-points) on 16 vCPUs (AMD EPYC), summing to 32 s.", "BoltzTraP2, band interpolation and Boltzmann transport, 2 runs (14 atoms, 8 bands): 3 s (96 irreducible k-points) and 4 s (207 irreducible k-points) on 4 vCPUs (AMD EPYC).", "Together these used 9.0 vCPU-minutes."]}}